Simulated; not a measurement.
{"formula": "KAgNiCl6", "space_group": "P312", "property": "refractive index and optical absorption", "method": {"name": "r²SCAN+U+rVV10 by independent particles, moved to HSE06's gap, without excitons, local fields, phonons or spin–orbit coupling", "program": "dft", "known_error": "We have no test on magnets, and in our tests on 54 other crystals with direct gaps over 1.2 eV, it missed the refractive index measured below the gap by 3% on average."}, "notes": ["HSE06 can hold up moments and open a false gap in a compound that is really a metal, as many with one d electron or a mixed valence are.", "The onsets share the error of HSE06's gap. In our tests on 44 magnetic insulators of 3d metals, HSE06 missed the measured gap, mostly an edge of absorption, by 0.7 eV on average, and was usually too wide.", "The remaining notes are on the crystal's structure and ground state.", "r²SCAN+U+rVV10 can choose the wrong magnetic order, or give one to a crystal that really has none."], "caution": "Some of these results are doubtful; see the notes after them.", "values": {"refractive_index_at_long_wavelengths": 2.18, "electronic_permittivity": 4.73, "refractive_index_at_589_nm": 2.53, "refractive_index_at_589_nm_by_polarisation": {"across c": 2.83, "along c": 1.84}, "birefringence_at_long_wavelengths": 0.226, "birefringence_at_589_nm": 0.983, "abbe_number": null, "onset_of_direct_absorption_at_1_per_μm_eV": 1.59, "onset_above_band_gap_eV": 0.2, "onset_of_direct_absorption_at_10_per_μm_eV": 1.91, "direct_absorption_at_589_nm_per_μm": 33, "efficiency_of_an_ideal_solar_cell_0.5_μm_thick_by_direct_absorption_percent": 23.9}, "structure": {"cell": {"a": 6.324, "c": 6.812}, "sites": [["K", "1a", 0, 0, 0], ["Ag", "1d", "1/3", "2/3", 0.5], ["Ni", "1f", "2/3", "1/3", 0.5], ["Cl", "6l", 0.374, 0.0121, 0.7051]], "relaxed_in": "r²SCAN+U+rVV10 (U = 2.4 eV on Ni)", "starting_structure": "a calculated one from the Alexandria database"}, "ground_state": {"method": "r²SCAN+U+rVV10", "program": "dft", "energy_above_hull_meV_per_atom": 80, "magnetic_order": "antiferromagnetic"}, "notes_on_the_results": {"notes": ["Every transition is moved up by 0.80 eV, which makes the least direct gap 1.39 eV, as in HSE06. That is also its band gap.", "The transition across r²SCAN+U+rVV10's least direct gap is forbidden or nearly so: its Kane energy 2|p|²/m is under 0.01 eV. No transition at that point up to 3.0 eV higher has a mean Kane energy of 1 eV.", "Some polarisation reaches 1 per μm at 1.52 eV, and at 1.61 eV all of them do, a spread of 0.10 eV. By axis, it is first reached at 1.61 eV across c and 1.52 eV along c.", "Up to 8 eV, the mean ε₂, smoothed by 0.1 eV, has 6 peaks, of which the lowest in energy and the most prominent are 6.5 at 2.1 eV, 7.3 at 2.9 eV, 1.7 at 4.3 eV and 1.2 at 5.6 eV.", "Light of 589 nm lies above the direct gap, so the index there is the real part of a complex one, which we haven't tested and which can change fast with the wavelength. The mean index doesn't rise from 656 nm to 486, where it is 3.52 and 1.99, so it has no Abbe number.", "Sunlight (AM1.5G) offers 33.3 mA/cm² above the band gap of 1.39 eV, of which a film 500 nm thick on a mirror, with no reflection at its front, absorbs 23.9. With only the radiative loss of a perfect absorber with that gap, a film's efficiency would be 23.9%. That is as uncertain as the absorption near the edge.", "The shift exceeds the gap that it corrects, so the strength of the absorption near the edge is uncertain. Where that absorption is strong, the index is uncertain too, even at long wavelengths. In a magnet one shift for all transitions is crude, and those within an ion's own shell, which colour many such crystals, are missing.", "The remaining notes are on the crystal's structure and ground state.", "The crystal has moments on Ag, which has no U, and in our tests on such compounds the gap in r²SCAN+U+rVV10 was typically a third of HSE06's."]}, "run_times": {"this_property": ["HSE06 single point with band energies (18 atoms, 32 k-points, bands at 3 k-points, spin-polarised): 3.7 min on 16 vCPUs (Intel Xeon).", "r²SCAN+U+rVV10 single point with independent-particle optics (18 atoms, 96 k-points, 183 bands, k·p interpolation between the k-points, spin-polarised): 83 s on 16 vCPUs (Intel Xeon).", "r²SCAN+U+rVV10 single point with independent-particle optics (18 atoms, 96 k-points, 1 k-point for the optics, 38 empty bands, spin-polarised): 84 s on 16 vCPUs (Intel Xeon).", "Together these used 1.7 vCPU-hours."]}}